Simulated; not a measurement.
{"formula": "Sr3Ni4Cu2P6", "space_group": "Immm", "property": "electric field gradients and quadrupole couplings", "method": {"name": "r²SCAN", "program": "our DFT code", "known_error": "In our tests on 74 crystals, 83 quadrupole couplings of various elements lay typically 10% from the measured ones, and within 25% four times in five, though small ones can be far off."}, "notes": ["The gradients are for atoms at rest. Vzz is the tensor's principal value of largest size. A coupling is the size of eQVzz/h, for the isotope's tabulated quadrupole moment Q (Stone, IAEA, INDC(NDS)-0833, 2021). A site's number counts its element's sites in the structure's order.", "The gradient at Ni is less sure than the known error says. In our repeats of gradients over 0.3 × 10²¹ V/m² that passed our other checks, our DFT code's and VASP's sizes differed by over a quarter at 17 of 48 sites of Ni and 12 of 44 of Ir, against 4% of all others."], "caution": "Some of these results are doubtful; see the notes after them.", "values": {"sites": {"Sr1": {"Vzz_1e21_V_per_m2": 2.14, "asymmetry": 0.83, "isotope": "87Sr", "quadrupole_coupling_size_MHz": 15.8, "highest_NQR_line_MHz": 2.47}, "Sr2": {"Vzz_1e21_V_per_m2": 1.95, "asymmetry": 0.03, "isotope": "87Sr", "quadrupole_coupling_size_MHz": 14.4, "highest_NQR_line_MHz": 2.4}, "Ni": {"Vzz_1e21_V_per_m2": 0.83, "asymmetry": 0.57, "isotope": "61Ni", "quadrupole_coupling_size_MHz": 3.25, "highest_NQR_line_MHz": 1.71}, "Cu": {"Vzz_1e21_V_per_m2": 2.19, "asymmetry": 0.8, "Vzz_axis": "along b", "isotope": "63Cu", "quadrupole_coupling_size_MHz": 11.6, "highest_NQR_line_MHz": 6.41}, "P1": {"Vzz_1e21_V_per_m2": 6.42, "asymmetry": 0.2}, "P2": {"Vzz_1e21_V_per_m2": 2.24, "asymmetry": 0.16}}}, "structure": {"cell": {"a": 3.938, "b": 10.653, "c": 11.857}, "sites": [["Sr", "2a", 0, 0, 0], ["Sr", "4i", 0, 0, 0.3161], ["Ni", "8l", 0, 0.2615, 0.1559], ["Cu", "4h", 0, 0.2314, 0.5], ["P", "4g", 0, 0.39, 0], ["P", "8l", 0, 0.3412, 0.332]], "relaxed_in": "r²SCAN", "starting_structure": "a calculated one, made by putting other elements into a structure from the Materials Project or the Crystallography Open Database and relaxing it with the learned potential PET-OMat"}, "ground_state": {"method": "r²SCAN", "program": "our DFT code", "energy_above_hull_meV_per_atom": 45, "magnetic_order": "none"}, "notes_on_the_results": {"notes": ["By Löwdin's projections, Cu's d orbitals hold 9.68 electrons, and dxy + dx²−y² − (dxz + dyz)/2 − dz² is −0.01, with z along the axis of Vzz. These counts move charge from anions to cations, so they compare only between sites with like neighbours, and to about 0.03 electron. A positive imbalance makes Vzz more positive, but uneven p orbitals, which aren't counted, often outweigh it.", "At Sr1, Sr2, Ni, P1 and P2, a coarser mesh of k-points may change the gradient by up to a quarter, or by 0.04 × 10²¹ V/m² where it is small.", "Where the asymmetry is near 1, Vzz's sign and axis say little."]}, "run_times": {"this_property": ["Our DFT code, r²SCAN single point with electric field gradients, 2 runs (15 atoms): 14 s (375 k-points) and 25 s (768 k-points) on 16 vCPUs (AMD EPYC).", "Our DFT code, r²SCAN single point (15 atoms, 375 k-points): 19 s on 16 vCPUs (AMD EPYC).", "Together these used 15 vCPU-minutes."]}}